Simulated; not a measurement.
{"series": "Atoms on a site of Mo, in monolayer MoTe₂", "what_changes": "what is put in", "about": "These values are gathered from the members' own records, and the series may have further members that aren't given here. A pair of members is compared in the methods that have both. The methods disagree on it if two put it in opposite orders, each by more than any stated margin, and it's otherwise too close to tell if one is within that margin. Signs are counted likewise. A percentage is null where the mean size is within the margin. Agreement between methods doesn't show that they're right.", "quantities": [{"quantity": "the neutral defect's formation energy, with every element from its own phase, in eV", "methods_and_checks": ["Plane-wave DFT, of single defects or pairs in free-standing monolayers, in cells of 72 to 252 sites at Γ, with no spin–orbit coupling. Each charge's lowest shape and spin was searched for, and charged cells are corrected to a lone defect. HSE06, r²SCAN+rVV10 and rev-vdW-DF2 are relaxed on their own lattices. The screened hybrid, whose exact exchange follows the sheet's screening, is a single point on HSE06's structure. X_Y is X on a site of Y, v a vacancy, ad an adatom and i an interstitial. The levels missed their lab check, by about 15% of the gap against 12 that were measured on substrates, and ordered those no better than chance. HSE06's type of doping was right in 24 of 26 cases. No formation energy was checked against a measurement."], "members": [{"member": "v_Mo", "note": "At the charge 0, r²SCAN+rVV10 has another shape or spin than HSE06, and rev-vdW-DF2 starts from that.", "HSE06": 4.17, "r²SCAN+rVV10": 3.9, "rev-vdW-DF2": 3.82}, {"member": "Li_Mo", "HSE06": 2.6, "r²SCAN+rVV10": 2.29, "rev-vdW-DF2": 2.39}, {"member": "Be_Mo", "HSE06": 3.19, "r²SCAN+rVV10": 3.13, "rev-vdW-DF2": 3.08}, {"member": "B_Mo", "HSE06": 4.13, "r²SCAN+rVV10": 3.93, "rev-vdW-DF2": 3.87}, {"member": "C_Mo", "HSE06": 5.75, "r²SCAN+rVV10": 5.52, "rev-vdW-DF2": 5.28}, {"member": "N_Mo", "HSE06": 5.17, "r²SCAN+rVV10": 4.62, "rev-vdW-DF2": 4.37}, {"member": "Na_Mo", "note": "At the charge 0, r²SCAN+rVV10 has another shape or spin than HSE06, and rev-vdW-DF2 starts from that.", "HSE06": 3.65, "r²SCAN+rVV10": 3.1, "rev-vdW-DF2": 3.24}, {"member": "Mg_Mo", "HSE06": 2.31, "r²SCAN+rVV10": 2.03, "rev-vdW-DF2": 2.21}, {"member": "Al_Mo", "HSE06": 2.24, "r²SCAN+rVV10": 2.16, "rev-vdW-DF2": 2.26}, {"member": "Si_Mo", "note": "At the charge 0, r²SCAN+rVV10 has another shape or spin than HSE06, and rev-vdW-DF2 starts from that.", "HSE06": 3.09, "r²SCAN+rVV10": 2.92, "rev-vdW-DF2": 2.85}, {"member": "P_Mo", "HSE06": 3.41, "r²SCAN+rVV10": 3.15, "rev-vdW-DF2": 2.94}, {"member": "K_Mo", "HSE06": 4.94, "r²SCAN+rVV10": 4.13, "rev-vdW-DF2": 4.1}, {"member": "Ca_Mo", "HSE06": 1.42, "r²SCAN+rVV10": 0.88, "rev-vdW-DF2": 1.04}, {"member": "Sc_Mo", "HSE06": -0.67, "r²SCAN+rVV10": -0.83, "rev-vdW-DF2": -0.48}, {"member": "Ti_Mo", "HSE06": -0.57, "r²SCAN+rVV10": -0.64, "rev-vdW-DF2": -0.44}, {"member": "V_Mo", "note": "Its reservoir is a metal that HSE06 suits poorly.", "r²SCAN+rVV10": 0.06, "rev-vdW-DF2": 0.12}, {"member": "Cr_Mo", "note": "Its reservoir is a metal that HSE06 suits poorly.", "HSE06": 0.95, "r²SCAN+rVV10": 0.68, "rev-vdW-DF2": 0.65}, {"member": "Mn_Mo", "note": "Its reservoir is a metal that HSE06 suits poorly.", "HSE06": 1.22, "r²SCAN+rVV10": 0.88, "rev-vdW-DF2": 1.05}, {"member": "Fe_Mo", "note": "Its reservoir is a metal that HSE06 suits poorly.", "HSE06": 2.19, "r²SCAN+rVV10": 1.92, "rev-vdW-DF2": 1.52}, {"member": "Co_Mo", "note": "Its reservoir is a metal that HSE06 suits poorly.", "HSE06": 2.2, "r²SCAN+rVV10": 2.11, "rev-vdW-DF2": 1.92}, {"member": "Ni_Mo", "note": "Its reservoir is a metal that HSE06 suits poorly.", "HSE06": 2.3, "r²SCAN+rVV10": 2.27, "rev-vdW-DF2": 2.17}, {"member": "Cu_Mo", "note": "At the charge 0, r²SCAN+rVV10 has another shape or spin than HSE06, and rev-vdW-DF2 starts from that.", "HSE06": 3.49, "r²SCAN+rVV10": 3.31, "rev-vdW-DF2": 3.32}, {"member": "Zn_Mo", "HSE06": 3.34, "r²SCAN+rVV10": 3.18, "rev-vdW-DF2": 3.28}, {"member": "Ga_Mo", "note": "At the charge 0, r²SCAN+rVV10 has another shape or spin than HSE06, and rev-vdW-DF2 starts from that.", "HSE06": 3.04, "r²SCAN+rVV10": 2.86, "rev-vdW-DF2": 2.93}, {"member": "Ge_Mo", "HSE06": 3.45, "r²SCAN+rVV10": 3.19, "rev-vdW-DF2": 3.05}, {"member": "As_Mo", "HSE06": 3.47, "r²SCAN+rVV10": 3.22, "rev-vdW-DF2": 3.06}, {"member": "Sr_Mo", "HSE06": 2.05, "r²SCAN+rVV10": 1.47, "rev-vdW-DF2": 1.67}, {"member": "Y_Mo", "HSE06": -0.57, "r²SCAN+rVV10": -0.78, "rev-vdW-DF2": -0.39}, {"member": "Zr_Mo", "HSE06": -1.03, "r²SCAN+rVV10": -1.09, "rev-vdW-DF2": -0.83}, {"member": "Nb_Mo", "HSE06": -0.57, "r²SCAN+rVV10": -0.55, "rev-vdW-DF2": -0.42}, {"member": "Ru_Mo", "note": "Its reservoir is a metal that HSE06 suits poorly.", "HSE06": 0.87, "r²SCAN+rVV10": 1.16, "rev-vdW-DF2": 1.15}, {"member": "Rh_Mo", "note": "Its reservoir is a metal that HSE06 suits poorly.", "HSE06": 0.86, "r²SCAN+rVV10": 1.23, "rev-vdW-DF2": 1.25}, {"member": "Pd_Mo", "note": "Its reservoir is a metal that HSE06 suits poorly.", "HSE06": 1.85, "r²SCAN+rVV10": 2.09, "rev-vdW-DF2": 2.14}, {"member": "Ag_Mo", "HSE06": 3.95, "r²SCAN+rVV10": 3.7, "rev-vdW-DF2": 3.79}, {"member": "Cd_Mo", "HSE06": 3.72, "r²SCAN+rVV10": 3.4, "rev-vdW-DF2": 3.58}, {"member": "In_Mo", "HSE06": 3.18, "r²SCAN+rVV10": 2.88, "rev-vdW-DF2": 3.19}, {"member": "Sn_Mo", "HSE06": 3.33, "r²SCAN+rVV10": 3.09, "rev-vdW-DF2": 3.1}, {"member": "Sb_Mo", "HSE06": 3.67, "r²SCAN+rVV10": 3.45, "rev-vdW-DF2": 3.38}, {"member": "Te_Mo", "note": "At the charge 0, r²SCAN+rVV10 has another shape or spin than HSE06, and rev-vdW-DF2 starts from that.", "HSE06": 4.23, "r²SCAN+rVV10": 3.93, "rev-vdW-DF2": 3.75}, {"member": "Ba_Mo", "note": "At the charge 0, r²SCAN+rVV10 has another shape or spin than HSE06, and rev-vdW-DF2 starts from that.", "HSE06": 2.83, "r²SCAN+rVV10": 2.26, "rev-vdW-DF2": 2.41}, {"member": "La_Mo", "r²SCAN+rVV10": -0.21, "rev-vdW-DF2": 0.18}, {"member": "Lu_Mo", "HSE06": -0.45, "r²SCAN+rVV10": -0.68, "rev-vdW-DF2": -0.24}, {"member": "Hf_Mo", "HSE06": -0.73, "r²SCAN+rVV10": -0.77, "rev-vdW-DF2": -0.52}, {"member": "Ta_Mo", "HSE06": -0.24, "r²SCAN+rVV10": -0.16, "rev-vdW-DF2": -0.07}, {"member": "W_Mo", "HSE06": 0.6, "r²SCAN+rVV10": 0.66, "rev-vdW-DF2": 0.58}, {"member": "Re_Mo", "note": "Its reservoir is a metal that HSE06 suits poorly.", "HSE06": 1.36, "r²SCAN+rVV10": 1.5, "rev-vdW-DF2": 1.5}, {"member": "Os_Mo", "note": "Its reservoir is a metal that HSE06 suits poorly.", "HSE06": 1.66, "r²SCAN+rVV10": 1.93, "rev-vdW-DF2": 1.87}, {"member": "Ir_Mo", "note": "Its reservoir is a metal that HSE06 suits poorly.", "HSE06": 1.39, "r²SCAN+rVV10": 1.69, "rev-vdW-DF2": 1.71}, {"member": "Pt_Mo", "note": "Its reservoir is a metal that HSE06 suits poorly. At the charge 0, r²SCAN+rVV10 has another shape or spin than HSE06, and rev-vdW-DF2 starts from that.", "HSE06": 1.7, "r²SCAN+rVV10": 2.02, "rev-vdW-DF2": 2.14}, {"member": "Au_Mo", "HSE06": 3.5, "r²SCAN+rVV10": 3.4, "rev-vdW-DF2": 3.34}, {"member": "Hg_Mo", "HSE06": 4.43, "r²SCAN+rVV10": 4.23, "rev-vdW-DF2": 4.27}, {"member": "Tl_Mo", "HSE06": 4.29, "r²SCAN+rVV10": 3.96, "rev-vdW-DF2": 4.13}, {"member": "Pb_Mo", "note": "At the charge 0, r²SCAN+rVV10 has another shape or spin than HSE06, and rev-vdW-DF2 starts from that.", "HSE06": 4.01, "r²SCAN+rVV10": 3.64, "rev-vdW-DF2": 3.69}, {"member": "Bi_Mo", "note": "At the charge 0, r²SCAN+rVV10 has another shape or spin than HSE06, and rev-vdW-DF2 starts from that.", "HSE06": 4.03, "r²SCAN+rVV10": 3.68, "rev-vdW-DF2": 3.6}]}, {"quantity": "the (+1/0) level, in eV above the middle of each method's own gap", "methods_and_checks": ["Plane-wave DFT, of single defects or pairs in free-standing monolayers, in cells of 72 to 252 sites at Γ, with no spin–orbit coupling. Each charge's lowest shape and spin was searched for, and charged cells are corrected to a lone defect. HSE06, r²SCAN+rVV10 and rev-vdW-DF2 are relaxed on their own lattices. The screened hybrid, whose exact exchange follows the sheet's screening, is a single point on HSE06's structure. X_Y is X on a site of Y, v a vacancy, ad an adatom and i an interstitial. The levels missed their lab check, by about 15% of the gap against 12 that were measured on substrates, and ordered those no better than chance. HSE06's type of doping was right in 24 of 26 cases. No formation energy was checked against a measurement."], "members": [{"member": "v_Mo", "note": "HSE06's gap is 1.57 eV. At the charge 0, r²SCAN+rVV10 has another shape or spin than HSE06, and rev-vdW-DF2 starts from that.", "HSE06": -0.52, "screened hybrid": -0.41, "r²SCAN+rVV10": -0.45}, {"member": "Li_Mo", "note": "HSE06's gap is 1.57 eV. At the charge +1, r²SCAN+rVV10 has another shape or spin than HSE06, and rev-vdW-DF2 starts from that.", "HSE06": -0.76, "screened hybrid": -0.83, "r²SCAN+rVV10": -0.75, "rev-vdW-DF2": -0.55}, {"member": "Be_Mo", "note": "HSE06's gap is 1.57 eV.", "HSE06": -0.66, "screened hybrid": -0.61, "r²SCAN+rVV10": -0.59, "rev-vdW-DF2": -0.57}, {"member": "B_Mo", "note": "HSE06's gap is 1.57 eV.", "HSE06": -0.65, "screened hybrid": -0.58, "r²SCAN+rVV10": -0.59, "rev-vdW-DF2": -0.61}, {"member": "C_Mo", "note": "HSE06's gap is 1.57 eV.", "HSE06": -0.71, "screened hybrid": -0.62, "r²SCAN+rVV10": -0.6, "rev-vdW-DF2": -0.61}, {"member": "N_Mo", "note": "HSE06's gap is 1.57 eV.", "HSE06": -0.56, "screened hybrid": -0.49, "r²SCAN+rVV10": -0.47, "rev-vdW-DF2": -0.4}, {"member": "Na_Mo", "note": "HSE06's gap is 1.57 eV. At the charge +1, r²SCAN+rVV10 has another shape or spin than HSE06, and rev-vdW-DF2 starts from that. At the charge 0, r²SCAN+rVV10 has another shape or spin than HSE06, and rev-vdW-DF2 starts from that.", "HSE06": -0.77, "screened hybrid": -0.73, "r²SCAN+rVV10": -0.71, "rev-vdW-DF2": -0.59}, {"member": "Mg_Mo", "note": "HSE06's gap is 1.57 eV. At the charge +1, r²SCAN+rVV10 has another shape or spin than HSE06, and rev-vdW-DF2 starts from that.", "HSE06": -0.83, "screened hybrid": -0.77, "r²SCAN+rVV10": -0.73, "rev-vdW-DF2": -0.64}, {"member": "Al_Mo", "note": "HSE06's gap is 1.57 eV.", "HSE06": -0.78, "screened hybrid": -0.77, "r²SCAN+rVV10": -0.74, "rev-vdW-DF2": -0.72}, {"member": "Si_Mo", "note": "HSE06's gap is 1.57 eV. At the charge 0, r²SCAN+rVV10 has another shape or spin than HSE06, and rev-vdW-DF2 starts from that.", "HSE06": -0.59, "r²SCAN+rVV10": -0.57, "rev-vdW-DF2": -0.62}, {"member": "P_Mo", "note": "HSE06's gap is 1.57 eV.", "HSE06": -0.59, "screened hybrid": -0.53, "r²SCAN+rVV10": -0.53, "rev-vdW-DF2": -0.57}, {"member": "K_Mo", "note": "HSE06's gap is 1.57 eV. At the charge +1, r²SCAN+rVV10 has another shape or spin than HSE06, and rev-vdW-DF2 starts from that.", "HSE06": -0.74, "screened hybrid": -0.7, "r²SCAN+rVV10": -0.66, "rev-vdW-DF2": -0.56}, {"member": "Ca_Mo", "note": "HSE06's gap is 1.57 eV.", "HSE06": -0.83, "screened hybrid": -0.79, "r²SCAN+rVV10": -0.75, "rev-vdW-DF2": -0.69}, {"member": "Sc_Mo", "note": "HSE06's gap is 1.57 eV.", "HSE06": -0.92, "screened hybrid": -0.87, "rev-vdW-DF2": -0.73}, {"member": "Ti_Mo", "note": "HSE06's gap is 1.57 eV.", "HSE06": -0.75, "screened hybrid": -0.72, "r²SCAN+rVV10": -0.7, "rev-vdW-DF2": -0.74}, {"member": "V_Mo", "note": "HSE06's gap is 1.57 eV.", "HSE06": -0.83, "screened hybrid": -0.81, "r²SCAN+rVV10": -0.77, "rev-vdW-DF2": -0.75}, {"member": "Cr_Mo", "note": "HSE06's gap is 1.57 eV.", "HSE06": -0.89, "screened hybrid": -0.83, "r²SCAN+rVV10": -0.77}, {"member": "Mn_Mo", "note": "HSE06's gap is 1.57 eV.", "screened hybrid": -0.31, "r²SCAN+rVV10": -0.34, "rev-vdW-DF2": -0.35}, {"member": "Fe_Mo", "note": "HSE06's gap is 1.57 eV.", "HSE06": -0.44, "screened hybrid": -0.44, "r²SCAN+rVV10": -0.44, "rev-vdW-DF2": -0.32}, {"member": "Co_Mo", "note": "HSE06's gap is 1.57 eV.", "HSE06": -0.49, "screened hybrid": -0.44, "rev-vdW-DF2": -0.26}, {"member": "Ni_Mo", "note": "HSE06's gap is 1.57 eV.", "HSE06": -0.46, "screened hybrid": -0.35, "r²SCAN+rVV10": -0.36, "rev-vdW-DF2": -0.46}, {"member": "Cu_Mo", "note": "HSE06's gap is 1.57 eV. At the charge 0, r²SCAN+rVV10 has another shape or spin than HSE06, and rev-vdW-DF2 starts from that.", "HSE06": -0.47, "screened hybrid": -0.39, "r²SCAN+rVV10": -0.45, "rev-vdW-DF2": -0.49}, {"member": "Zn_Mo", "note": "HSE06's gap is 1.57 eV.", "HSE06": -0.57, "screened hybrid": -0.52}, {"member": "Ga_Mo", "note": "HSE06's gap is 1.57 eV. At the charge 0, r²SCAN+rVV10 has another shape or spin than HSE06, and rev-vdW-DF2 starts from that.", "HSE06": -0.54, "screened hybrid": -0.6, "r²SCAN+rVV10": -0.57}, {"member": "Ge_Mo", "note": "HSE06's gap is 1.57 eV.", "HSE06": -0.6, "screened hybrid": -0.6, "r²SCAN+rVV10": -0.6, "rev-vdW-DF2": -0.64}, {"member": "As_Mo", "note": "HSE06's gap is 1.57 eV.", "HSE06": -0.59, "screened hybrid": -0.52, "r²SCAN+rVV10": -0.53, "rev-vdW-DF2": -0.57}, {"member": "Sr_Mo", "note": "HSE06's gap is 1.57 eV.", "HSE06": -0.82, "screened hybrid": -0.78, "r²SCAN+rVV10": -0.74, "rev-vdW-DF2": -0.67}, {"member": "Y_Mo", "note": "HSE06's gap is 1.57 eV.", "HSE06": -0.94, "screened hybrid": -0.88, "rev-vdW-DF2": -0.74}, {"member": "Zr_Mo", "note": "HSE06's gap is 1.57 eV.", "HSE06": -0.78, "screened hybrid": -0.75, "r²SCAN+rVV10": -0.73, "rev-vdW-DF2": -0.78}, {"member": "Nb_Mo", "note": "HSE06's gap is 1.57 eV. The defect overlaps its images, so this value depends on the cell's size. In r²SCAN+rVV10 it moves by -0.14 eV from Γ to the zone's boundary.", "HSE06": -0.97, "screened hybrid": -0.89, "r²SCAN+rVV10": -0.8, "rev-vdW-DF2": -0.77}, {"member": "Ru_Mo", "note": "HSE06's gap is 1.57 eV.", "HSE06": -0.28, "screened hybrid": -0.2, "r²SCAN+rVV10": -0.22, "rev-vdW-DF2": -0.27}, {"member": "Rh_Mo", "note": "HSE06's gap is 1.57 eV.", "HSE06": -0.42, "screened hybrid": -0.32, "r²SCAN+rVV10": -0.32, "rev-vdW-DF2": -0.37}, {"member": "Pd_Mo", "note": "HSE06's gap is 1.57 eV.", "HSE06": -0.49, "screened hybrid": -0.37, "r²SCAN+rVV10": -0.34, "rev-vdW-DF2": -0.36}, {"member": "Ag_Mo", "note": "HSE06's gap is 1.57 eV.", "screened hybrid": -0.5, "r²SCAN+rVV10": -0.46}, {"member": "Cd_Mo", "note": "HSE06's gap is 1.57 eV.", "HSE06": -0.57, "screened hybrid": -0.53, "r²SCAN+rVV10": -0.53, "rev-vdW-DF2": -0.53}, {"member": "In_Mo", "note": "HSE06's gap is 1.57 eV. At the charge +1, r²SCAN+rVV10 has another shape or spin than HSE06, and rev-vdW-DF2 starts from that.", "HSE06": -0.79, "screened hybrid": -0.76, "r²SCAN+rVV10": -0.73, "rev-vdW-DF2": -0.61}, {"member": "Sn_Mo", "note": "HSE06's gap is 1.57 eV.", "HSE06": -0.52, "screened hybrid": -0.46, "r²SCAN+rVV10": -0.48, "rev-vdW-DF2": -0.54}, {"member": "Sb_Mo", "note": "HSE06's gap is 1.57 eV. At the charge +1, r²SCAN+rVV10 has another shape or spin than HSE06, and rev-vdW-DF2 starts from that.", "HSE06": -0.61, "screened hybrid": -0.55, "r²SCAN+rVV10": -0.54, "rev-vdW-DF2": -0.55}, {"member": "Te_Mo", "note": "HSE06's gap is 1.57 eV. At the charge +1, r²SCAN+rVV10 has another shape or spin than HSE06, and rev-vdW-DF2 starts from that. At the charge 0, r²SCAN+rVV10 has another shape or spin than HSE06, and rev-vdW-DF2 starts from that.", "HSE06": -0.55, "screened hybrid": -0.54, "r²SCAN+rVV10": -0.54, "rev-vdW-DF2": -0.59}, {"member": "Ba_Mo", "note": "HSE06's gap is 1.57 eV. At the charge +1, r²SCAN+rVV10 has another shape or spin than HSE06, and rev-vdW-DF2 starts from that. At the charge 0, r²SCAN+rVV10 has another shape or spin than HSE06, and rev-vdW-DF2 starts from that.", "HSE06": -0.83, "screened hybrid": -0.78, "r²SCAN+rVV10": -0.71, "rev-vdW-DF2": -0.58}, {"member": "La_Mo", "note": "HSE06's gap is 1.57 eV.", "HSE06": -0.94, "screened hybrid": -0.88, "r²SCAN+rVV10": -0.82, "rev-vdW-DF2": -0.69}, {"member": "Lu_Mo", "note": "HSE06's gap is 1.57 eV.", "HSE06": -0.93, "screened hybrid": -0.88, "rev-vdW-DF2": -0.74}, {"member": "Hf_Mo", "note": "HSE06's gap is 1.57 eV.", "HSE06": -0.76, "screened hybrid": -0.73, "r²SCAN+rVV10": -0.72, "rev-vdW-DF2": -0.76}, {"member": "Ta_Mo", "note": "HSE06's gap is 1.57 eV. The defect overlaps its images, so this value depends on the cell's size. In r²SCAN+rVV10 it moves by -0.13 eV from Γ to the zone's boundary.", "HSE06": -0.96, "screened hybrid": -0.88, "r²SCAN+rVV10": -0.8, "rev-vdW-DF2": -0.76}, {"member": "W_Mo", "note": "No such level was found in or near the gap."}, {"member": "Re_Mo", "note": "HSE06's gap is 1.57 eV.", "HSE06": 0.04, "screened hybrid": 0.1, "r²SCAN+rVV10": 0.08, "rev-vdW-DF2": 0.14}, {"member": "Os_Mo", "note": "HSE06's gap is 1.57 eV.", "HSE06": -0.31, "screened hybrid": -0.2, "r²SCAN+rVV10": -0.19, "rev-vdW-DF2": -0.25}, {"member": "Ir_Mo", "note": "HSE06's gap is 1.57 eV.", "HSE06": -0.39, "screened hybrid": -0.29, "r²SCAN+rVV10": -0.29, "rev-vdW-DF2": -0.22}, {"member": "Pt_Mo", "note": "HSE06's gap is 1.57 eV. At the charge +1, r²SCAN+rVV10 has another shape or spin than HSE06, and rev-vdW-DF2 starts from that. At the charge 0, r²SCAN+rVV10 has another shape or spin than HSE06, and rev-vdW-DF2 starts from that.", "HSE06": -0.5, "screened hybrid": -0.4, "r²SCAN+rVV10": -0.36, "rev-vdW-DF2": -0.35}, {"member": "Au_Mo", "note": "HSE06's gap is 1.57 eV. At the charge +1, r²SCAN+rVV10 has another shape or spin than HSE06, and rev-vdW-DF2 starts from that.", "HSE06": -0.55, "screened hybrid": -0.48, "r²SCAN+rVV10": -0.47, "rev-vdW-DF2": -0.54}, {"member": "Hg_Mo", "note": "HSE06's gap is 1.57 eV.", "HSE06": -0.42, "screened hybrid": -0.33, "r²SCAN+rVV10": -0.34, "rev-vdW-DF2": -0.42}, {"member": "Tl_Mo", "note": "HSE06's gap is 1.57 eV.", "HSE06": -0.7, "screened hybrid": -0.67, "r²SCAN+rVV10": -0.66, "rev-vdW-DF2": -0.62}, {"member": "Pb_Mo", "note": "HSE06's gap is 1.57 eV. At the charge 0, r²SCAN+rVV10 has another shape or spin than HSE06, and rev-vdW-DF2 starts from that.", "HSE06": -0.54, "screened hybrid": -0.49, "r²SCAN+rVV10": -0.54, "rev-vdW-DF2": -0.62}, {"member": "Bi_Mo", "note": "HSE06's gap is 1.57 eV. At the charge 0, r²SCAN+rVV10 has another shape or spin than HSE06, and rev-vdW-DF2 starts from that.", "HSE06": -0.56, "screened hybrid": -0.56, "r²SCAN+rVV10": -0.52, "rev-vdW-DF2": -0.55}]}, {"quantity": "the (0/-1) level, in eV above the middle of each method's own gap", "methods_and_checks": ["Plane-wave DFT, of single defects or pairs in free-standing monolayers, in cells of 72 to 252 sites at Γ, with no spin–orbit coupling. Each charge's lowest shape and spin was searched for, and charged cells are corrected to a lone defect. HSE06, r²SCAN+rVV10 and rev-vdW-DF2 are relaxed on their own lattices. The screened hybrid, whose exact exchange follows the sheet's screening, is a single point on HSE06's structure. X_Y is X on a site of Y, v a vacancy, ad an adatom and i an interstitial. The levels missed their lab check, by about 15% of the gap against 12 that were measured on substrates, and ordered those no better than chance. HSE06's type of doping was right in 24 of 26 cases. No formation energy was checked against a measurement."], "members": [{"member": "v_Mo", "note": "HSE06's gap is 1.57 eV. At the charge 0, r²SCAN+rVV10 has another shape or spin than HSE06, and rev-vdW-DF2 starts from that.", "HSE06": -0.01, "screened hybrid": 0.08, "r²SCAN+rVV10": 0.13}, {"member": "Li_Mo", "note": "HSE06's gap is 1.57 eV.", "HSE06": 0.08, "screened hybrid": 0.11, "r²SCAN+rVV10": 0.1, "rev-vdW-DF2": 0.09}, {"member": "Be_Mo", "note": "HSE06's gap is 1.57 eV. At the charge -1, r²SCAN+rVV10 has another shape or spin than HSE06, and rev-vdW-DF2 starts from that.", "HSE06": 0.08, "screened hybrid": 0.13, "r²SCAN+rVV10": 0.1, "rev-vdW-DF2": 0.12}, {"member": "B_Mo", "note": "HSE06's gap is 1.57 eV.", "HSE06": -0.09, "screened hybrid": 0.0, "r²SCAN+rVV10": 0.07, "rev-vdW-DF2": 0.01}, {"member": "C_Mo", "note": "HSE06's gap is 1.57 eV.", "HSE06": 0.14, "screened hybrid": 0.18, "r²SCAN+rVV10": 0.18, "rev-vdW-DF2": 0.22}, {"member": "N_Mo", "note": "HSE06's gap is 1.57 eV.", "HSE06": 0.15, "screened hybrid": 0.22, "r²SCAN+rVV10": 0.23, "rev-vdW-DF2": 0.2}, {"member": "Na_Mo", "note": "HSE06's gap is 1.57 eV. At the charge 0, r²SCAN+rVV10 has another shape or spin than HSE06, and rev-vdW-DF2 starts from that.", "HSE06": -0.07, "screened hybrid": -0.04, "r²SCAN+rVV10": -0.03}, {"member": "Mg_Mo", "note": "HSE06's gap is 1.57 eV.", "HSE06": -0.15, "screened hybrid": -0.12, "r²SCAN+rVV10": -0.1, "rev-vdW-DF2": -0.07}, {"member": "Al_Mo", "note": "HSE06's gap is 1.57 eV. At the charge -1, r²SCAN+rVV10 has another shape or spin than HSE06, and rev-vdW-DF2 starts from that.", "HSE06": 0.08, "screened hybrid": 0.14, "r²SCAN+rVV10": 0.12}, {"member": "Si_Mo", "note": "HSE06's gap is 1.57 eV. At the charge 0, r²SCAN+rVV10 has another shape or spin than HSE06, and rev-vdW-DF2 starts from that.", "r²SCAN+rVV10": 0.11, "rev-vdW-DF2": 0.08}, {"member": "P_Mo", "note": "HSE06's gap is 1.57 eV.", "HSE06": 0.12, "screened hybrid": 0.15, "r²SCAN+rVV10": 0.13, "rev-vdW-DF2": 0.06}, {"member": "K_Mo", "note": "HSE06's gap is 1.57 eV.", "HSE06": -0.2, "screened hybrid": -0.16, "r²SCAN+rVV10": -0.12}, {"member": "Ca_Mo", "note": "HSE06's gap is 1.57 eV.", "HSE06": -0.28, "screened hybrid": -0.23, "r²SCAN+rVV10": -0.2, "rev-vdW-DF2": -0.11}, {"member": "Sc_Mo", "note": "HSE06's gap is 1.57 eV.", "screened hybrid": 0.0, "r²SCAN+rVV10": 0.0}, {"member": "Ti_Mo", "note": "HSE06's gap is 1.57 eV.", "HSE06": -0.13, "screened hybrid": -0.11, "r²SCAN+rVV10": -0.1, "rev-vdW-DF2": -0.14}, {"member": "V_Mo", "note": "HSE06's gap is 1.57 eV.", "HSE06": -0.19, "screened hybrid": -0.16, "r²SCAN+rVV10": -0.16, "rev-vdW-DF2": -0.18}, {"member": "Cr_Mo", "note": "HSE06's gap is 1.57 eV.", "HSE06": 0.32, "screened hybrid": 0.42, "r²SCAN+rVV10": 0.41, "rev-vdW-DF2": 0.52}, {"member": "Mn_Mo", "note": "HSE06's gap is 1.57 eV.", "HSE06": 0.16, "screened hybrid": 0.24, "r²SCAN+rVV10": 0.26}, {"member": "Fe_Mo", "note": "HSE06's gap is 1.57 eV.", "HSE06": 0.09, "screened hybrid": 0.33, "r²SCAN+rVV10": 0.25, "rev-vdW-DF2": 0.36}, {"member": "Co_Mo", "note": "HSE06's gap is 1.57 eV.", "HSE06": 0.15, "screened hybrid": 0.28, "rev-vdW-DF2": 0.24}, {"member": "Ni_Mo", "note": "HSE06's gap is 1.57 eV.", "HSE06": 0.08, "screened hybrid": 0.17, "r²SCAN+rVV10": 0.18, "rev-vdW-DF2": 0.23}, {"member": "Cu_Mo", "note": "HSE06's gap is 1.57 eV. At the charge 0, r²SCAN+rVV10 has another shape or spin than HSE06, and rev-vdW-DF2 starts from that. At the charge -1, r²SCAN+rVV10 has another shape or spin than HSE06, and rev-vdW-DF2 starts from that.", "HSE06": 0.07, "screened hybrid": 0.14, "r²SCAN+rVV10": 0.16, "rev-vdW-DF2": -0.01}, {"member": "Zn_Mo", "note": "HSE06's gap is 1.57 eV. At the charge -1, r²SCAN+rVV10 has another shape or spin than HSE06, and rev-vdW-DF2 starts from that.", "HSE06": 0.08, "screened hybrid": 0.15, "r²SCAN+rVV10": 0.1, "rev-vdW-DF2": 0.04}, {"member": "Ga_Mo", "note": "HSE06's gap is 1.57 eV. At the charge 0, r²SCAN+rVV10 has another shape or spin than HSE06, and rev-vdW-DF2 starts from that. At the charge -1, r²SCAN+rVV10 has another shape or spin than HSE06, and rev-vdW-DF2 starts from that.", "screened hybrid": 0.1, "r²SCAN+rVV10": 0.1}, {"member": "Ge_Mo", "note": "HSE06's gap is 1.57 eV.", "HSE06": 0.0, "screened hybrid": 0.1, "r²SCAN+rVV10": 0.1, "rev-vdW-DF2": 0.06}, {"member": "As_Mo", "note": "HSE06's gap is 1.57 eV.", "HSE06": 0.13, "screened hybrid": 0.15, "r²SCAN+rVV10": 0.14, "rev-vdW-DF2": 0.07}, {"member": "Sr_Mo", "note": "HSE06's gap is 1.57 eV.", "HSE06": -0.29, "screened hybrid": -0.25, "r²SCAN+rVV10": -0.21, "rev-vdW-DF2": -0.12}, {"member": "Y_Mo", "note": "HSE06's gap is 1.57 eV.", "HSE06": -0.04, "screened hybrid": -0.01, "r²SCAN+rVV10": -0.01, "rev-vdW-DF2": -0.06}, {"member": "Zr_Mo", "note": "HSE06's gap is 1.57 eV.", "HSE06": -0.18, "screened hybrid": -0.16, "r²SCAN+rVV10": -0.14, "rev-vdW-DF2": -0.17}, {"member": "Nb_Mo", "note": "HSE06's gap is 1.57 eV.", "HSE06": -0.31, "screened hybrid": -0.26, "r²SCAN+rVV10": -0.23, "rev-vdW-DF2": -0.21}, {"member": "Ru_Mo", "note": "HSE06's gap is 1.57 eV.", "HSE06": 0.37, "screened hybrid": 0.48, "r²SCAN+rVV10": 0.49, "rev-vdW-DF2": 0.58}, {"member": "Rh_Mo", "note": "HSE06's gap is 1.57 eV.", "HSE06": 0.24, "screened hybrid": 0.35, "r²SCAN+rVV10": 0.36, "rev-vdW-DF2": 0.39}, {"member": "Pd_Mo", "note": "HSE06's gap is 1.57 eV.", "HSE06": 0.23, "screened hybrid": 0.28, "r²SCAN+rVV10": 0.27, "rev-vdW-DF2": 0.26}, {"member": "Ag_Mo", "note": "HSE06's gap is 1.57 eV.", "HSE06": 0.16, "screened hybrid": 0.28, "r²SCAN+rVV10": 0.27, "rev-vdW-DF2": 0.22}, {"member": "Cd_Mo", "note": "HSE06's gap is 1.57 eV.", "screened hybrid": 0.07, "r²SCAN+rVV10": 0.08, "rev-vdW-DF2": 0.11}, {"member": "In_Mo", "note": "HSE06's gap is 1.57 eV.", "HSE06": 0.09, "screened hybrid": 0.17, "r²SCAN+rVV10": 0.16, "rev-vdW-DF2": 0.1}, {"member": "Sn_Mo", "note": "HSE06's gap is 1.57 eV.", "HSE06": -0.01, "screened hybrid": 0.06}, {"member": "Sb_Mo", "note": "HSE06's gap is 1.57 eV.", "HSE06": 0.1, "screened hybrid": 0.15, "r²SCAN+rVV10": 0.13}, {"member": "Te_Mo", "note": "HSE06's gap is 1.57 eV. At the charge 0, r²SCAN+rVV10 has another shape or spin than HSE06, and rev-vdW-DF2 starts from that.", "HSE06": 0.04, "screened hybrid": 0.12, "r²SCAN+rVV10": 0.15, "rev-vdW-DF2": 0.2}, {"member": "Ba_Mo", "note": "HSE06's gap is 1.57 eV. At the charge 0, r²SCAN+rVV10 has another shape or spin than HSE06, and rev-vdW-DF2 starts from that.", "HSE06": -0.28, "screened hybrid": -0.25, "r²SCAN+rVV10": -0.2, "rev-vdW-DF2": -0.08}, {"member": "La_Mo", "note": "HSE06's gap is 1.57 eV.", "HSE06": -0.06, "screened hybrid": 0.0, "r²SCAN+rVV10": 0.01, "rev-vdW-DF2": -0.04}, {"member": "Lu_Mo", "note": "HSE06's gap is 1.57 eV.", "HSE06": -0.03, "screened hybrid": 0.0, "r²SCAN+rVV10": 0.0, "rev-vdW-DF2": -0.06}, {"member": "Hf_Mo", "note": "HSE06's gap is 1.57 eV.", "HSE06": -0.16, "screened hybrid": -0.14, "r²SCAN+rVV10": -0.12, "rev-vdW-DF2": -0.16}, {"member": "Ta_Mo", "note": "HSE06's gap is 1.57 eV.", "HSE06": -0.29, "screened hybrid": -0.24, "r²SCAN+rVV10": -0.21, "rev-vdW-DF2": -0.21}, {"member": "W_Mo", "note": "No such level was found in or near the gap."}, {"member": "Re_Mo", "note": "HSE06's gap is 1.57 eV. At the charge -1, r²SCAN+rVV10 has another shape or spin than HSE06, and rev-vdW-DF2 starts from that.", "HSE06": 0.57, "screened hybrid": 0.67, "r²SCAN+rVV10": 0.68, "rev-vdW-DF2": 0.77}, {"member": "Os_Mo", "note": "HSE06's gap is 1.57 eV.", "HSE06": 0.49, "screened hybrid": 0.57, "r²SCAN+rVV10": 0.55, "rev-vdW-DF2": 0.65}, {"member": "Ir_Mo", "note": "HSE06's gap is 1.57 eV.", "HSE06": 0.36, "screened hybrid": 0.47, "r²SCAN+rVV10": 0.48, "rev-vdW-DF2": 0.68}, {"member": "Pt_Mo", "note": "HSE06's gap is 1.57 eV. At the charge 0, r²SCAN+rVV10 has another shape or spin than HSE06, and rev-vdW-DF2 starts from that.", "screened hybrid": 0.32, "r²SCAN+rVV10": 0.27, "rev-vdW-DF2": 0.16}, {"member": "Au_Mo", "note": "HSE06's gap is 1.57 eV. At the charge -1, r²SCAN+rVV10 has another shape or spin than HSE06, and rev-vdW-DF2 starts from that.", "HSE06": 0.2, "screened hybrid": 0.29, "r²SCAN+rVV10": 0.25}, {"member": "Hg_Mo", "note": "HSE06's gap is 1.57 eV.", "HSE06": 0.11, "screened hybrid": 0.18, "r²SCAN+rVV10": 0.2, "rev-vdW-DF2": 0.22}, {"member": "Tl_Mo", "note": "HSE06's gap is 1.57 eV.", "HSE06": 0.09, "screened hybrid": 0.17, "r²SCAN+rVV10": 0.16, "rev-vdW-DF2": 0.08}, {"member": "Pb_Mo", "note": "HSE06's gap is 1.57 eV. At the charge 0, r²SCAN+rVV10 has another shape or spin than HSE06, and rev-vdW-DF2 starts from that.", "HSE06": -0.04, "screened hybrid": 0.03, "rev-vdW-DF2": 0.08}, {"member": "Bi_Mo", "note": "HSE06's gap is 1.57 eV. At the charge 0, r²SCAN+rVV10 has another shape or spin than HSE06, and rev-vdW-DF2 starts from that.", "screened hybrid": 0.1, "r²SCAN+rVV10": 0.09}]}]}